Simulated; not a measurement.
{"formula": "Ti2ON2", "space_group": "P1", "property": "spin–orbit splittings at the band edges", "method": {"name": "r²SCAN with spin–orbit coupling", "program": "dft", "known_error": "In our tests on 11 semiconductors with no atom heavier than tellurium, r²SCAN's split-off energies were typically 5% under the measured ones (in Carrier and Wei, arXiv:cond-mat/0403409), while its gaps are usually too narrow, and its spin splittings have had only one test against measurement (Sakano et al., arXiv:1205.3005)."}, "notes": ["The bands, and so the gap, were made self-consistent with spin–orbit coupling, with no atom moved.", "The remaining notes are on the crystal's structure and ground state.", "The gap in r²SCAN is typically 20 to 30% too narrow, by our tests."], "structure": {"cell": {"a": 8.15, "b": 8.168, "c": 8.166, "alpha": 109.38, "beta": 109.48, "gamma": 109.44}, "sites": [["Ti", "1a", 0, 0, 0], ["Ti", "1a", 0.0007, 0.4942, 0.5009], ["Ti", "1a", 0.0442, 0.7429, 0.2782], ["Ti", "1a", 0.2116, 0.44, 0.2412], ["Ti", "1a", 0.2434, 0.7775, 0.0245], ["Ti", "1a", 0.2547, 0.282, 0.5289], ["Ti", "1a", 0.2902, 0.0234, 0.7282], ["Ti", "1a", 0.4684, 0.2388, 0.2024], ["Ti", "1a", 0.4883, 0.4701, 0.9682], ["Ti", "1a", 0.5037, 0.9868, 0.4914], ["Ti", "1a", 0.5325, 0.731, 0.7833], ["Ti", "1a", 0.6937, 0.9422, 0.2331], ["Ti", "1a", 0.7386, 0.1809, 0.9475], ["Ti", "1a", 0.7618, 0.7018, 0.4525], ["Ti", "1a", 0.7927, 0.5304, 0.7404], ["Ti", "1a", 0.9617, 0.2314, 0.7002], ["O", "1a", 0.222, 0.9709, 0.9354], ["O", "1a", 0.2762, 0.7117, 0.2553], ["O", "1a", 0.457, 0.499, 0.2232], ["O", "1a", 0.7204, 0.2591, 0.7153], ["O", "1a", 0.7675, 0.7596, 0.7145], ["O", "1a", 0.7732, 0.7155, 0.2162], ["O", "1a", 0.9566, 0.2118, 0.4366], ["O", "1a", 0.9573, 0.4524, 0.2135], ["N", "1a", 0.0043, 0.2195, 0.9472], ["N", "1a", 0.0369, 0.7604, 0.539], ["N", "1a", 0.0488, 0.5239, 0.7615], ["N", "1a", 0.2241, 0.2513, 0.76], ["N", "1a", 0.2349, 0.2108, 0.2589], ["N", "1a", 0.2603, 0.0199, 0.4726], ["N", "1a", 0.2727, 0.5326, 0.524], ["N", "1a", 0.4511, 0.7096, 0.9792], ["N", "1a", 0.493, 0.9385, 0.7122], ["N", "1a", 0.5068, 0.0332, 0.2595], ["N", "1a", 0.5407, 0.4745, 0.7538], ["N", "1a", 0.5501, 0.2606, 0.002], ["N", "1a", 0.724, 0.4397, 0.4486], ["N", "1a", 0.7359, 0.9461, 0.4985], ["N", "1a", 0.7756, 0.9968, 0.0413], ["N", "1a", 0.9898, 0.7487, 0.0283]], "relaxed_in": "r²SCAN", "starting_structure": "a calculated one from the Materials Project"}, "values": {"r²SCAN_gap_without_the_coupling_eV": 1.27, "r²SCAN_gap_with_the_coupling_eV": 1.27, "valence_top_at": "Γ", "conduction_bottom_at": "Γ", "valence_spin_splitting_meV": 0, "valence_spin_splitting_coefficient_α_eV_Å": "under 0.05", "conduction_spin_splitting_meV": 0, "conduction_spin_splitting_coefficient_α_eV_Å": "under 0.05"}, "ground_state": {"method": "r²SCAN", "program": "dft", "energy_above_hull_meV_per_atom": 64, "magnetic_order": "none"}, "notes_on_the_results": {"notes": ["Without the coupling, the valence edge at Γ has three levels within 257 meV. With it, the second pair of levels there lies 143 meV lower than the first, and the third 258 meV lower. The closest fit to one threefold level has a split-off energy of 14 meV. That doesn't count as a value, since unrelated levels can fit so small an energy by chance.", "Without the coupling, the conduction edge isn't a threefold level that lies clear of the other bands, so it gets no split-off energy.", "Spins at the valence edge: the band's two branches lie within 1 meV of each other. Near Γ they have no splitting that is linear in k, or one with a coefficient under 0.05 eV Å. The fit gives about 0.015, which is too small to be resolved here.", "Spins at the conduction edge: the band's two branches lie within 1 meV of each other. Near Γ they have no splitting that is linear in k, or one with a coefficient under 0.05 eV Å. The fit gives about 0.005, which is too small to be resolved here."]}, "run_times": {"this_property": ["r²SCAN+SOC single point with band energies (40 atoms, 3×3×3 k-mesh, with a search for the band edges over many further k-points): 9.9 min on 16 vCPUs (Intel Xeon)."]}}